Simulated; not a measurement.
{"series": "On the (10-14) face of a dichloride of the CdCl₂ type, a metal atom takes 1 tfac in exchange for the surface's halide", "what_changes": "the compound", "about": "These values are gathered from the members' own records, and the series may have further members that aren't given here. A pair of members is compared in the methods that have both. The methods disagree on it if two put it in opposite orders, each by more than any stated margin, and it's otherwise too close to tell if one is within that margin. Signs are counted likewise. A percentage is null where the mean size is within the margin. Agreement between methods doesn't show that they're right.", "quantities": [{"quantity": "the energy to take up the last ligand from its acid, in eV", "methods_and_checks": ["A model of a step in thermal atomic layer etching. Materials and reagents are varied systematically, so this pair needn't be a known or workable etch. Each value is the energy of its equation's right side less the left, so a large positive one is a very unfavourable step. What isn't in square brackets is a gas. Each gas is the one written molecule, though some would condense or form dimers, as those of Al and Ga do strongly. Plane-wave PAW DFT, with no zero-point terms. Learned potentials proposed the structures, r²SCAN+rVV10 converged them, and any other method is a single point on those. RPBE has no dispersion term, so can put a state that dispersion binds, as it does a large adsorbed molecule, far too high. This sort missed our check against the temperatures at which chlorosilanes and TiCl₄ begin to etch fluoride powders, which tests only an order. Over 17 cases, the energy of an atom's whole removal from one flat face in r²SCAN+rVV10 put 28 of 38 like pairs (74%) in the measured order, where the mark was 75% and chance gives 50%. Those cases rest on seven slabs, and no other ligand or sort of surface was tested. With two or more ligands on the atom, one search alone can miss a far lower form. "], "members": [{"member": "MgCl₂", "note": "[surface] + Htfac → [Mg with 1 tfac] + HCl. tfac is trifluoroacetylacetonate.", "r²SCAN+rVV10": -0.11, "HSE06-D3(BJ)": -0.05, "rev-vdW-DF2": -0.06, "RPBE": 0.42, "ωB97M-V": -0.2}, {"member": "NiCl₂", "note": "[surface] + Htfac → [Ni with 1 tfac] + HCl. tfac is trifluoroacetylacetonate. HSE06-D3(BJ) is less sure here.", "r²SCAN+rVV10": 0.19, "HSE06-D3(BJ)": 0.32, "rev-vdW-DF2": 0.34, "RPBE": 0.89, "ωB97M-V": 0.1}], "agreement": {"margin": 0.03, "all methods but RPBE": {"on_each_member's_sign": {"agree": 2, "disagree": 0}, "on_each_pair's_order": {"agree": 1, "disagree": 0}}, "all methods": {"on_each_member's_sign": {"agree": 1, "disagree": 1}, "on_each_pair's_order": {"agree": 1, "disagree": 0}}, "HSE06-D3(BJ) against r²SCAN+rVV10": {"on_each_member's_sign": {"agree": 2, "disagree": 0}, "on_each_pair's_order": {"agree": 1, "disagree": 0}, "mean_difference": 0.095, "mean_absolute_difference_as_percent_of_the_mean_size": 63.3, "mean_absolute_difference_in_changes_between_members_as_percent_of_their_mean_size": 23.3}, "rev-vdW-DF2 against r²SCAN+rVV10": {"on_each_member's_sign": {"agree": 2, "disagree": 0}, "on_each_pair's_order": {"agree": 1, "disagree": 0}, "mean_difference": 0.1, "mean_absolute_difference_as_percent_of_the_mean_size": 66.7, "mean_absolute_difference_in_changes_between_members_as_percent_of_their_mean_size": 33.3}, "ωB97M-V against r²SCAN+rVV10": {"on_each_member's_sign": {"agree": 2, "disagree": 0}, "on_each_pair's_order": {"agree": 1, "disagree": 0}, "mean_difference": -0.09, "mean_absolute_difference_as_percent_of_the_mean_size": 60.0, "mean_absolute_difference_in_changes_between_members_as_percent_of_their_mean_size": 0.0}, "RPBE against r²SCAN+rVV10": {"on_each_member's_sign": {"agree": 1, "disagree": 1}, "on_each_pair's_order": {"agree": 1, "disagree": 0}, "mean_difference": 0.615, "mean_absolute_difference_as_percent_of_the_mean_size": 410.0, "mean_absolute_difference_in_changes_between_members_as_percent_of_their_mean_size": 56.7}}}, {"quantity": "the energy for the atom to leave with its ligands, in eV", "methods_and_checks": ["A model of a step in thermal atomic layer etching. Materials and reagents are varied systematically, so this pair needn't be a known or workable etch. Each value is the energy of its equation's right side less the left, so a large positive one is a very unfavourable step. What isn't in square brackets is a gas. Each gas is the one written molecule, though some would condense or form dimers, as those of Al and Ga do strongly. Plane-wave PAW DFT, with no zero-point terms. Learned potentials proposed the structures, r²SCAN+rVV10 converged them, and any other method is a single point on those. RPBE has no dispersion term, so can put a state that dispersion binds, as it does a large adsorbed molecule, far too high. This sort missed our check against the temperatures at which chlorosilanes and TiCl₄ begin to etch fluoride powders, which tests only an order. Over 17 cases, the energy of an atom's whole removal from one flat face in r²SCAN+rVV10 put 28 of 38 like pairs (74%) in the measured order, where the mark was 75% and chance gives 50%. Those cases rest on seven slabs, and no other ligand or sort of surface was tested. With two or more ligands on the atom, one search alone can miss a far lower form. "], "members": [{"member": "MgCl₂", "note": "[Mg with 1 tfac] → [vacancy] + MgCl(tfac).", "r²SCAN+rVV10": 2.83, "HSE06-D3(BJ)": 2.9, "rev-vdW-DF2": 2.53, "RPBE": 1.07, "ωB97M-V": 2.9}, {"member": "NiCl₂", "note": "[Ni with 1 tfac] → [vacancy] + NiCl(tfac). HSE06-D3(BJ) is less sure here.", "r²SCAN+rVV10": 2.97, "HSE06-D3(BJ)": 2.77, "rev-vdW-DF2": 2.33, "RPBE": 0.55, "ωB97M-V": 3.07}], "agreement": {"margin": 0.03, "all methods but RPBE": {"on_each_member's_sign": {"agree": 2, "disagree": 0}, "on_each_pair's_order": {"agree": 0, "disagree": 1}}, "all methods": {"on_each_member's_sign": {"agree": 2, "disagree": 0}, "on_each_pair's_order": {"agree": 0, "disagree": 1}}, "HSE06-D3(BJ) against r²SCAN+rVV10": {"on_each_member's_sign": {"agree": 2, "disagree": 0}, "on_each_pair's_order": {"agree": 0, "disagree": 1}, "mean_difference": -0.065, "mean_absolute_difference_as_percent_of_the_mean_size": 4.7, "mean_absolute_difference_in_changes_between_members_as_percent_of_their_mean_size": 192.9}, "rev-vdW-DF2 against r²SCAN+rVV10": {"on_each_member's_sign": {"agree": 2, "disagree": 0}, "on_each_pair's_order": {"agree": 0, "disagree": 1}, "mean_difference": -0.47, "mean_absolute_difference_as_percent_of_the_mean_size": 16.2, "mean_absolute_difference_in_changes_between_members_as_percent_of_their_mean_size": 242.9}, "ωB97M-V against r²SCAN+rVV10": {"on_each_member's_sign": {"agree": 2, "disagree": 0}, "on_each_pair's_order": {"agree": 1, "disagree": 0}, "mean_difference": 0.085, "mean_absolute_difference_as_percent_of_the_mean_size": 2.9, "mean_absolute_difference_in_changes_between_members_as_percent_of_their_mean_size": 21.4}, "RPBE against r²SCAN+rVV10": {"on_each_member's_sign": {"agree": 2, "disagree": 0}, "on_each_pair's_order": {"agree": 0, "disagree": 1}, "mean_difference": -2.09, "mean_absolute_difference_as_percent_of_the_mean_size": 72.1, "mean_absolute_difference_in_changes_between_members_as_percent_of_their_mean_size": 471.4}}}, {"quantity": "the energy of the whole removal from this site, in eV", "methods_and_checks": ["A model of a step in thermal atomic layer etching. Materials and reagents are varied systematically, so this pair needn't be a known or workable etch. Each value is the energy of its equation's right side less the left, so a large positive one is a very unfavourable step. What isn't in square brackets is a gas. Each gas is the one written molecule, though some would condense or form dimers, as those of Al and Ga do strongly. Plane-wave PAW DFT, with no zero-point terms. Learned potentials proposed the structures, r²SCAN+rVV10 converged them, and any other method is a single point on those. RPBE has no dispersion term, so can put a state that dispersion binds, as it does a large adsorbed molecule, far too high. This sort missed our check against the temperatures at which chlorosilanes and TiCl₄ begin to etch fluoride powders, which tests only an order. Over 17 cases, the energy of an atom's whole removal from one flat face in r²SCAN+rVV10 put 28 of 38 like pairs (74%) in the measured order, where the mark was 75% and chance gives 50%. Those cases rest on seven slabs, and no other ligand or sort of surface was tested. With two or more ligands on the atom, one search alone can miss a far lower form. "], "members": [{"member": "MgCl₂", "note": "[surface] + Htfac → [vacancy] + MgCl(tfac) + HCl.", "r²SCAN+rVV10": 2.72, "HSE06-D3(BJ)": 2.85, "rev-vdW-DF2": 2.47, "RPBE": 1.49, "ωB97M-V": 2.7}, {"member": "NiCl₂", "note": "[surface] + Htfac → [vacancy] + NiCl(tfac) + HCl.", "r²SCAN+rVV10": 3.16, "HSE06-D3(BJ)": 3.08, "rev-vdW-DF2": 2.67, "RPBE": 1.44, "ωB97M-V": 3.17}], "agreement": {"margin": 0.03, "all methods but RPBE": {"on_each_member's_sign": {"agree": 2, "disagree": 0}, "on_each_pair's_order": {"agree": 1, "disagree": 0}}, "all methods": {"on_each_member's_sign": {"agree": 2, "disagree": 0}, "on_each_pair's_order": {"agree": 0, "disagree": 1}}, "HSE06-D3(BJ) against r²SCAN+rVV10": {"on_each_member's_sign": {"agree": 2, "disagree": 0}, "on_each_pair's_order": {"agree": 1, "disagree": 0}, "mean_difference": 0.025, "mean_absolute_difference_as_percent_of_the_mean_size": 3.6, "mean_absolute_difference_in_changes_between_members_as_percent_of_their_mean_size": 47.7}, "rev-vdW-DF2 against r²SCAN+rVV10": {"on_each_member's_sign": {"agree": 2, "disagree": 0}, "on_each_pair's_order": {"agree": 1, "disagree": 0}, "mean_difference": -0.37, "mean_absolute_difference_as_percent_of_the_mean_size": 12.6, "mean_absolute_difference_in_changes_between_members_as_percent_of_their_mean_size": 54.5}, "ωB97M-V against r²SCAN+rVV10": {"on_each_member's_sign": {"agree": 2, "disagree": 0}, "on_each_pair's_order": {"agree": 1, "disagree": 0}, "mean_difference": -0.005, "mean_absolute_difference_as_percent_of_the_mean_size": 0.5, "mean_absolute_difference_in_changes_between_members_as_percent_of_their_mean_size": 6.8}, "RPBE against r²SCAN+rVV10": {"on_each_member's_sign": {"agree": 2, "disagree": 0}, "on_each_pair's_order": {"agree": 0, "disagree": 1}, "mean_difference": -1.48, "mean_absolute_difference_as_percent_of_the_mean_size": 50.2, "mean_absolute_difference_in_changes_between_members_as_percent_of_their_mean_size": 111.4}}}, {"quantity": "the energy of the whole removal from the bulk crystal, in eV", "methods_and_checks": ["A model of a step in thermal atomic layer etching. Materials and reagents are varied systematically, so this pair needn't be a known or workable etch. Each value is the energy of its equation's right side less the left, so a large positive one is a very unfavourable step. What isn't in square brackets is a gas. Each gas is the one written molecule, though some would condense or form dimers, as those of Al and Ga do strongly. Plane-wave PAW DFT, with no zero-point terms. Learned potentials proposed the structures, r²SCAN+rVV10 converged them, and any other method is a single point on those. RPBE has no dispersion term, so can put a state that dispersion binds, as it does a large adsorbed molecule, far too high. This sort missed our check against the temperatures at which chlorosilanes and TiCl₄ begin to etch fluoride powders, which tests only an order. Over 17 cases, the energy of an atom's whole removal from one flat face in r²SCAN+rVV10 put 28 of 38 like pairs (74%) in the measured order, where the mark was 75% and chance gives 50%. Those cases rest on seven slabs, and no other ligand or sort of surface was tested. With two or more ligands on the atom, one search alone can miss a far lower form. "], "members": [{"member": "MgCl₂", "note": "[Mg's share of the crystal] + Htfac → MgCl(tfac) + HCl.", "r²SCAN+rVV10": 2.05, "HSE06-D3(BJ)": 2.15, "rev-vdW-DF2": 1.82, "RPBE": 1.03, "ωB97M-V": 2.01}, {"member": "NiCl₂", "note": "[Ni's share of the crystal] + Htfac → NiCl(tfac) + HCl.", "r²SCAN+rVV10": 2.35, "HSE06-D3(BJ)": 2.34, "rev-vdW-DF2": 1.95, "RPBE": 0.94, "ωB97M-V": 2.33}], "agreement": {"margin": 0.03, "all methods but RPBE": {"on_each_member's_sign": {"agree": 2, "disagree": 0}, "on_each_pair's_order": {"agree": 1, "disagree": 0}}, "all methods": {"on_each_member's_sign": {"agree": 2, "disagree": 0}, "on_each_pair's_order": {"agree": 0, "disagree": 1}}, "HSE06-D3(BJ) against r²SCAN+rVV10": {"on_each_member's_sign": {"agree": 2, "disagree": 0}, "on_each_pair's_order": {"agree": 1, "disagree": 0}, "mean_difference": 0.045, "mean_absolute_difference_as_percent_of_the_mean_size": 2.5, "mean_absolute_difference_in_changes_between_members_as_percent_of_their_mean_size": 36.7}, "rev-vdW-DF2 against r²SCAN+rVV10": {"on_each_member's_sign": {"agree": 2, "disagree": 0}, "on_each_pair's_order": {"agree": 1, "disagree": 0}, "mean_difference": -0.315, "mean_absolute_difference_as_percent_of_the_mean_size": 14.3, "mean_absolute_difference_in_changes_between_members_as_percent_of_their_mean_size": 56.7}, "ωB97M-V against r²SCAN+rVV10": {"on_each_member's_sign": {"agree": 2, "disagree": 0}, "on_each_pair's_order": {"agree": 1, "disagree": 0}, "mean_difference": -0.03, "mean_absolute_difference_as_percent_of_the_mean_size": 1.4, "mean_absolute_difference_in_changes_between_members_as_percent_of_their_mean_size": 6.7}, "RPBE against r²SCAN+rVV10": {"on_each_member's_sign": {"agree": 2, "disagree": 0}, "on_each_pair's_order": {"agree": 0, "disagree": 1}, "mean_difference": -1.21, "mean_absolute_difference_as_percent_of_the_mean_size": 55.2, "mean_absolute_difference_in_changes_between_members_as_percent_of_their_mean_size": 130.0}}}]}